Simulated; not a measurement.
{"formula": "K2Cu(CO3)(PO4)", "space_group": "P-1", "property": "orbital make-up of the electronic states", "method": {"name": "r²SCAN, with Löwdin's projections of the states", "program": "our DFT code", "known_error": "In our tests on 61 crystals, our DFT code and VASP agreed within 0.05 eV on a centre and 1 point on a share nine times in ten, but another choice of orbitals often changes a share by 10 to 60% of itself, and typically moves a centre by 0.1 eV, or by 0.3 for an early metal's d and 0.7 for a metal's p."}, "notes": ["Our DFT code projects the states on free atoms' orbitals, made orthogonal by Löwdin's method, and our own script averages over energy, so counts and shares are approximate.", "A shell's centre is the mean energy of the middle 80% of its filled states, over all its element's atoms, and its marks are the means around their 10% and 90% points. Its count includes its share of the bonds, so a formally empty shell has one too.", "What a shell has below the lowest energy that is counted, as in the 2s bands of N, O and F, is left out, so its count can be short.", "Energies are from the valence-band top, and states are counted down to −12 eV, or −17 for K 3p. A shell may have gaps between its marks, so its centre is a mean and needn't be a level. Weight in a distant band can pull a mark far out, and the centre too.", "The shares of the highest filled and the lowest empty state are means over any states that are degenerate with them. Those within 0.3 eV can differ, since a flatter band nearby can outweigh that state.", "The rest of the states lies in shells that aren't named, such as most elements' outer s, or in no orbital, as between the atoms. Most metals' empty p shells aren't projected on, so their neighbours' counts and shares take in part of that weight.", "The remaining notes are on the crystal's structure and ground state.", "In our tests on oxides and fluorides of Cu or Ag that is beyond divalent, the gap in r²SCAN was typically 45 to 65% narrower than HSE06's, which may itself be too wide."], "values": {"filled_shells": {"K 3p": {"electrons_per_atom": 6.0, "centre_eV": -11.41, "lower_mark_eV": -11.5, "upper_mark_eV": -11.3}, "Cu 3d": {"electrons_per_atom": 9.1, "centre_eV": -2.86, "lower_mark_eV": -5.5, "upper_mark_eV": -1.3}, "C 2p": {"electrons_per_atom": 1.4, "centre_eV": -6.8, "lower_mark_eV": -7.5, "upper_mark_eV": -5.0}, "P 3p": {"electrons_per_atom": 1.1, "centre_eV": -4.58, "lower_mark_eV": -6.7, "upper_mark_eV": -2.0}, "O 2p": {"electrons_per_atom": 4.9, "centre_eV": -3.19, "lower_mark_eV": -7.3, "upper_mark_eV": -0.5}}, "shares_within_0.3_eV_of_the_valence_band_top_percent": {"O 2p": 92, "Cu 3d": 7, "the rest": 2}, "shares_within_0.3_eV_of_the_conduction_band_bottom_percent": {"O 2p": 59, "Cu 3d": 37, "the rest": 4}, "shares_of_the_highest_filled_state_percent": {"O 2p": 92, "Cu 3d": 7, "the rest": 1}, "shares_of_the_lowest_empty_state_percent": {"O 2p": 57, "Cu 3d": 38, "the rest": 4}}, "structure": {"cell": {"a": 5.014, "b": 8.758, "c": 8.286, "alpha": 94.31, "beta": 90.96, "gamma": 92.36}, "sites": [["K", "2i", 0.2365, 0.1992, 0.0206], ["K", "2i", 0.2399, 0.3063, 0.4782], ["Cu", "2i", 0.3071, 0.6406, 0.2106], ["C", "2i", 0.2335, 0.8956, 0.2761], ["P", "2i", 0.2115, 0.5805, 0.7913], ["O", "2i", 0.0509, 0.7825, 0.2651], ["O", "2i", 0.0995, 0.4628, 0.1939], ["O", "2i", 0.1875, 0.0315, 0.295], ["O", "2i", 0.2623, 0.7121, 0.9198], ["O", "2i", 0.2681, 0.6159, 0.6191], ["O", "2i", 0.3631, 0.4359, 0.8351], ["O", "2i", 0.4685, 0.8379, 0.257]], "relaxed_in": "r²SCAN", "starting_structure": "a calculated one from the Alexandria database"}, "ground_state": {"method": "r²SCAN", "program": "our DFT code", "energy_above_hull_meV_per_atom": 40, "magnetic_order": "none"}, "notes_on_the_results": {"notes": ["The highest energy at which K 3p holds most of the states is −11.22 eV, and the next band begins 2.30 eV above that."]}, "run_times": {"this_property": ["Our DFT code, r²SCAN single point with density of states (24 atoms, 96 k-points, 539-point k-mesh for the density of states): 99 s on 16 vCPUs (Intel Xeon)."]}}